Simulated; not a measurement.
{"series": "Exchange of Cl in ZrCp2Cl2 with a co-reactant, in the gas", "what_changes": "the co-reactant", "about": "These values are gathered from the members' own records, and the series may have further members that aren't given here. A pair of members is compared in the methods that have both. The methods disagree on it if two put it in opposite orders, each by more than any stated margin, and it's otherwise too close to tell if one is within that margin. Signs are counted likewise. A percentage is null where the mean size is within the margin. Agreement between methods doesn't show that they're right.", "quantities": [{"quantity": "the reaction's enthalpy at 298 K, in kJ/mol", "methods_and_checks": ["Single points, in Gaussian bases, on PBE0-D3(BJ) structures, with shared vibrational and spin–orbit terms. CCSD(T) is in a triple-zeta basis, with MP2's correction to quadruple zeta. A member may never have been made. The check that follows covers only the members that are marked as within it. On 30 measured exchange enthalpies (nearly all the mean, per ligand, of replacing all of a centre's halides, methyls or hydrides with HF or water), ωB97M-V is off by a mean of 5 kJ/mol (11%), and passes the marks that were set beforehand."], "members": [{"member": "HF, which leaves F on the centre and gives H–Cl", "ωB97M-V": -10.4, "PBE0-D3(BJ)": -2.5, "r²SCAN-D4": -14.7, "ωB97M(2)": -6.1, "CCSD(T)": -2.2}, {"member": "NH3, which leaves NH2 on the centre and gives H–Cl", "ωB97M-V": 96.8, "PBE0-D3(BJ)": 100.3, "r²SCAN-D4": 97.3, "ωB97M(2)": 98.0, "CCSD(T)": 94.9}, {"member": "H2O, which leaves OH on the centre and gives H–Cl", "ωB97M-V": 48.4, "PBE0-D3(BJ)": 54.8, "r²SCAN-D4": 46.1, "ωB97M(2)": 50.5, "CCSD(T)": 51.0}], "agreement": {"margin": 4.0, "all methods": {"on_each_member's_sign": {"agree": 2, "disagree": 0, "too_close_to_tell": 1}, "on_each_pair's_order": {"agree": 3, "disagree": 0}}, "PBE0-D3(BJ) against ωB97M-V": {"on_each_member's_sign": {"agree": 2, "disagree": 0, "too_close_to_tell": 1}, "on_each_pair's_order": {"agree": 3, "disagree": 0}, "mean_difference": 5.93, "mean_absolute_difference_as_percent_of_the_mean_size": 11.4, "mean_absolute_difference_in_changes_between_members_as_percent_of_their_mean_size": 4.1}, "r²SCAN-D4 against ωB97M-V": {"on_each_member's_sign": {"agree": 3, "disagree": 0}, "on_each_pair's_order": {"agree": 3, "disagree": 0}, "mean_difference": -2.03, "mean_absolute_difference_as_percent_of_the_mean_size": 4.6, "mean_absolute_difference_in_changes_between_members_as_percent_of_their_mean_size": 4.5}, "ωB97M(2) against ωB97M-V": {"on_each_member's_sign": {"agree": 3, "disagree": 0}, "on_each_pair's_order": {"agree": 3, "disagree": 0}, "mean_difference": 2.53, "mean_absolute_difference_as_percent_of_the_mean_size": 4.9, "mean_absolute_difference_in_changes_between_members_as_percent_of_their_mean_size": 2.9}, "CCSD(T) against ωB97M-V": {"on_each_member's_sign": {"agree": 2, "disagree": 0, "too_close_to_tell": 1}, "on_each_pair's_order": {"agree": 3, "disagree": 0}, "mean_difference": 2.97, "mean_absolute_difference_as_percent_of_the_mean_size": 8.2, "mean_absolute_difference_in_changes_between_members_as_percent_of_their_mean_size": 9.4}}}, {"quantity": "the saddle point's enthalpy over the separate reactants at 298 K, in kJ/mol", "methods_and_checks": ["Single points, in Gaussian bases, on PBE0-D3(BJ) structures, with shared vibrational and spin–orbit terms. CCSD(T) is in a triple-zeta basis, with MP2's correction to quadruple zeta. A member may never have been made. The check that follows covers only the members that are marked as within it. A check on 9 measured activation energies (of β-hydride elimination from alkyls of B, Al and Ga, and of the decay of SiH4, Si2H6 and GeH4) missed its marks, as only 5 gave a saddle in PBE0. With ωB97M-V added for such saddles, 9 of the same cases give one, and ωB97M-V is off by a mean of 10 kJ/mol (6.3%), and most on Si2H6, whose saddle lies under its products. Its changes between like molecules are 83% off, and too few are clear for a verdict. Any complex of the two reactants isn't calculated here. Where a Lewis acid meets a base such as NH3 or H2O, the barrier from their complex can be higher by 100 kJ/mol or more."], "members": [{"member": "HF, which leaves F on the centre and gives H–Cl", "ωB97M-V": 9.8, "PBE0-D3(BJ)": 10.7, "r²SCAN-D4": -0.5, "ωB97M(2)": 16.3, "CCSD(T)": 18.6}, {"member": "H2O, which leaves OH on the centre and gives H–Cl", "note": "In enthalpy the saddle lies below the separate products, so parting those takes more than this barrier.", "ωB97M-V": 23.0, "PBE0-D3(BJ)": 22.3, "r²SCAN-D4": 17.8, "ωB97M(2)": 29.6, "CCSD(T)": 29.5}], "agreement": {"margin": 4.0, "all methods": {"on_each_member's_sign": {"agree": 1, "disagree": 0, "too_close_to_tell": 1}, "on_each_pair's_order": {"agree": 1, "disagree": 0}}, "PBE0-D3(BJ) against ωB97M-V": {"on_each_member's_sign": {"agree": 2, "disagree": 0}, "on_each_pair's_order": {"agree": 1, "disagree": 0}, "mean_difference": 0.1, "mean_absolute_difference_as_percent_of_the_mean_size": 4.9, "mean_absolute_difference_in_changes_between_members_as_percent_of_their_mean_size": 12.1}, "r²SCAN-D4 against ωB97M-V": {"on_each_member's_sign": {"agree": 1, "disagree": 0, "too_close_to_tell": 1}, "on_each_pair's_order": {"agree": 1, "disagree": 0}, "mean_difference": -7.75, "mean_absolute_difference_as_percent_of_the_mean_size": 47.3, "mean_absolute_difference_in_changes_between_members_as_percent_of_their_mean_size": 38.6}, "ωB97M(2) against ωB97M-V": {"on_each_member's_sign": {"agree": 2, "disagree": 0}, "on_each_pair's_order": {"agree": 1, "disagree": 0}, "mean_difference": 6.55, "mean_absolute_difference_as_percent_of_the_mean_size": 39.9, "mean_absolute_difference_in_changes_between_members_as_percent_of_their_mean_size": 0.8}, "CCSD(T) against ωB97M-V": {"on_each_member's_sign": {"agree": 2, "disagree": 0}, "on_each_pair's_order": {"agree": 1, "disagree": 0}, "mean_difference": 7.65, "mean_absolute_difference_as_percent_of_the_mean_size": 46.6, "mean_absolute_difference_in_changes_between_members_as_percent_of_their_mean_size": 17.4}}}]}